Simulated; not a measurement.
{"formula": "MnSn2F6", "space_group": "C2/c", "property": "orbital make-up of the electronic states", "method": {"name": "r²SCAN+U (U = 1.7 eV on Mn), with Löwdin's projections of the states", "program": "our DFT code", "known_error": "In our tests on eleven compounds of Cr to Ni, VASP's U, which acts on other orbitals than our DFT code's, gave the d states 1 to 9 points more of the valence edge, in one made the lowest empty state another band's, and moved the d states' centre up by up to 0.4 eV and the anion's p down by up to 0.6 in the five where those were compared, while another choice of orbitals often changes a share by 10 to 60% of itself."}, "notes": ["Our DFT code projects the states on free atoms' orbitals, made orthogonal by Löwdin's method, and our own script averages over energy, so counts and shares are approximate.", "A shell's centre is the mean energy of the middle 80% of its filled states, over all its element's atoms, and its marks are the means around their 10% and 90% points. Its count includes its share of the bonds, so a formally empty shell has one too.", "What a shell has below the lowest energy that is counted, as in the 2s bands of N, O and F, is left out, so its count can be short.", "Energies are from the valence-band top, and states are counted down to −12 eV, or −17 for Sn 5s. A shell may have gaps between its marks, so its centre is a mean and needn't be a level. Weight in a distant band can pull a mark far out, and the centre too.", "The U lowers the filled states of the shell that it acts on and raises the empty ones, so these figures depend on its size.", "The shares of the highest filled and the lowest empty state are means over any states that are degenerate with them. Those within 0.3 eV can differ, since a flatter band nearby can outweigh that state.", "The rest of the states lies in shells that aren't named, such as most elements' outer s, or in no orbital, as between the atoms. Most metals' empty p shells aren't projected on, so their neighbours' counts and shares take in part of that weight.", "These states are calculated without spin–orbit coupling, which would split Sn 5p.", "The remaining notes are on the crystal's structure and ground state.", "In our tests on five chlorides and bromides, the gap in r²SCAN with a U was up to 1.5 eV too narrow. We have tested no fluoride, whose gap may be several eV too narrow.", "r²SCAN+U can choose the wrong magnetic order, or give one to a crystal that really has none."], "caution": "The crystal's structure or ground state is in some doubt; see the notes after the results.", "values": {"filled_shells": {"Mn 3d": {"electrons_per_atom": 5.1, "centre_eV": -1.95, "lower_mark_eV": -5.2, "upper_mark_eV": -0.4}, "Sn 5s": {"electrons_per_atom": 1.7, "centre_eV": -3.34, "lower_mark_eV": -7.3, "upper_mark_eV": -0.4}, "Sn 5p": {"electrons_per_atom": 0.9, "centre_eV": -3.31, "lower_mark_eV": -5.7, "upper_mark_eV": -0.5}, "F 2p": {"electrons_per_atom": 5.7, "centre_eV": -4.25, "lower_mark_eV": -6.1, "upper_mark_eV": -2.6}}, "shares_within_0.3_eV_of_the_valence_band_top_percent": {"Mn 3d": 38, "F 2p": 33, "Sn 5s": 21, "Sn 5p": 7, "the rest": 1}, "shares_within_0.3_eV_of_the_conduction_band_bottom_percent": {"Sn 5p": 60, "F 2p": 8, "Sn 5s": 1, "Mn 3d": 1, "the rest": 30}, "shares_of_the_highest_filled_state_percent": {"Sn 5s": 45, "F 2p": 33, "Sn 5p": 16, "Mn 3d": 5, "the rest": 1}, "shares_of_the_lowest_empty_state_percent": {"Sn 5p": 57, "F 2p": 9, "Sn 5s": 1, "the rest": 33}, "other_spins_edge_below_the_valence_band_top_eV": 0.1, "other_spins_edge_above_the_conduction_band_bottom_eV": 0.17, "top_and_bottom_have_opposite_spins": false}, "structure": {"cell": {"a": 10.509, "b": 11.759, "c": 5.676, "beta": 112.1}, "sites": [["Mn", "4e", 0, 0.0775, 0.25], ["Sn", "8f", 0.1916, 0.3747, 0.2275], ["F", "8f", 0.1363, 0.0017, 0.1015], ["F", "8f", 0.1315, 0.2038, 0.4492], ["F", "8f", 0.1266, 0.4468, 0.488]], "relaxed_in": "r²SCAN+U (U = 1.7 eV on Mn)", "starting_structure": "a calculated one from the Alexandria database"}, "ground_state": {"method": "r²SCAN+U", "program": "our DFT code", "energy_above_hull_meV_per_atom": 44, "magnetic_order": "ferromagnetic", "kind_of_order_is_decided_in_this_method": false}, "notes_on_the_results": {"notes": ["The remaining notes are on the crystal's structure and ground state.", "The magnetic order is undecided, since the lowest states are too close to rank with confidence.", "The gap depends on the order: in r²SCAN+U and on the same k-points, another state, with opposed spins and no net moment, has a gap that is 0.13 eV wider."]}, "run_times": {"this_property": ["Our DFT code, r²SCAN+U single point with density of states (18 atoms, 80 k-points, 704-point k-mesh for the density of states, spin-polarised): 79 s on 16 vCPUs (AMD EPYC)."]}}